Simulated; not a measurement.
{"formula": "HfS2", "space_group": "P-3m1", "property": "a dopant's or impurity's charge states, levels and formation energy", "of": {"defect": "interstitial Ni"}, "series": ["Guests between the atoms in HfS2 (P-3m1)", "Ni between the atoms in different crystals"], "results": {"r²SCAN+rVV10": {"method": {"name": "r²SCAN+rVV10 supercell at one k-point, searched from several starting structures in PBEsol, corrected for its size, and set against HSE06's band edges, with the energies of the states that are stable or nearly so from a larger supercell of 108 atoms at four k-points", "program": "VASP 6.6.1 for the supercells and the alignment of the band edges, and our DFT code for the host's permittivities, gap in HSE06 and competing phases, with our own scripts for the search, the relaxations and the size correction", "known_error": "As it's run here, against 10 measured levels of interstitials (all in Si or Ge), this method was 0.08 eV off on average, or 7% of the gap (18% at worst), where guessing mid-gap is 27% off. Any that it didn't find in the gap (2) count as at its edge. That passed our mark. The tests of the method as it's run here weren't blind: the calculation, and our rules for which values count, were refined after results on those cases had been seen, though nothing was fitted to them. Formation energies were checked only for 8 interstitial 3d metals in Si, and were 0.43 eV (16%) from measured ones on average, and mostly too low.", "formation_energies": "They are VASP's, all shifted by under 0.01 eV, which is our DFT code's difference from it on single points at a charge of 0, each with its own elements. That is because VASP's PAW files here are lighter."}, "values": {"host_band_gap_in_HSE06_eV": 1.85, "stable_charges": [2, 0], "further_charges_may_be_stable": true, "transition_levels": [{"charges": "+2/0", "above_valence_band_eV": 0.9, "below_conduction_band_eV": 0.96}], "formation_energy_with_fermi_level_at_valence_band_top_eV": {"+2": -1.87, "+1": -0.8, "0": -0.07}, "formation_energy_with_fermi_level_in_mid_gap_eV": -0.07, "growth_for_these_energies": {"favours_the_defect": "most", "chemical_potentials_from_elements_at_0_K_eV": {"Ni": 0.0}, "in_equilibrium_with": ["solid NiHf₂S₄ (structure by analogy)"]}, "unpaired_electrons": {"+2": 2, "0": 0}, "capture_of_a_carrier": {"check_of_the_relaxation_energy": {"method": "r²SCAN+rVV10 in VASP, on its own structures, corrected for each cell's size", "in_the_first_supercell_at_one_k_point_eV": 1.12, "in_108_atoms_with_four_k_points_eV": 0.91, "note": "If the defect's level is nearly degenerate, those four can hide a real Jahn–Teller distortion, and that cell's value may itself be too low."}, "charge_before": 1, "captures": "hole", "zero_phonon_line_eV": 1.07, "relaxation_energy_eV": 1.12, "mean_phonon_energy_meV": null, "huang_rhys_factor": null, "classical_barrier_to_nonradiative_capture_eV": null, "emission_peak_if_radiative_eV": null, "emission_width_at_300_K_eV": null}}, "bader_charges": {"method": "Bader's partition of r²SCAN+rVV10's density in our DFT code, on VASP's structures and spins, in units of e. They are usually much smaller than formal charges.", "by_the_cell's_charge": {"+2": {"guest": 0.94, "nearest_neighbours": [{"element": "S", "count": 6, "mean_charge": -1.12, "in_the_perfect_crystal": -1.12}]}, "0": {"guest": 0.34, "nearest_neighbours": [{"element": "S", "count": 4, "mean_charge": -1.14, "in_the_perfect_crystal": -1.12}]}}}, "second_code": {"method": "Our DFT code repeated the stable states in r²SCAN+rVV10 as single points on VASP's structures and spins, with its own PAW files and its own energies of the elements. It then searched each for a lower electronic state, with the spin free and the atoms held. The structures, the band edges, any change in a larger supercell and any hydrogen-like estimate are taken from the first calculation, so those aren't checked.", "levels_above_valence_band": {"(+2/0)": {"VASP_eV": 0.9, "dft_eV": 0.94, "difference_as_percent_of_the_gap": 1.9}}, "formation_energy_from_the_elements_in_mid_gap": {"VASP_eV": -0.07, "dft_eV": -0.07}, "search_by_charge": {"+2": "It found no state more than 0.05 eV lower.", "0": "It found no state more than 0.05 eV lower."}}}, "HSE06": {"method": {"name": "HSE06 supercell at one k-point, with the atoms relaxed from where r²SCAN+rVV10 left them after a search in PBEsol, and corrected for its size, with r²SCAN+rVV10's changes of energy in a larger supercell of 108 atoms at four k-points", "program": "Our DFT code, after the semilocal runs in VASP 6.6.1, with our own scripts for the search, the relaxations and the size correction", "known_error": "As it's run here, against 9 measured levels of interstitials (all in Si or Ge), this method was 0.13 eV off on average, or 12% of the gap (28% at worst), where guessing mid-gap is 26% off. Any that it didn't find in the gap (2) count as at its edge. That missed our pass mark, since it lacked over a fifth of the levels. It gave no value for 1 more. The tests of the method as it's run here weren't blind: the calculation, and our rules for which values count, were refined after results on those cases had been seen, though nothing was fitted to them."}, "values": {"host_band_gap_eV": 1.86, "stable_charges": [2, 1, 0], "further_charges_may_be_stable": true, "transition_levels": [{"charges": "+2/+1", "above_valence_band_eV": 1.27, "below_conduction_band_eV": 0.6}, {"charges": "+1/0", "above_valence_band_eV": 1.35, "below_conduction_band_eV": 0.51}], "capture_of_a_carrier": {"check_of_the_relaxation_energy": {"method": "r²SCAN+rVV10 in VASP, on its own structures, corrected for each cell's size", "in_the_first_supercell_at_one_k_point_eV": 1.12, "in_108_atoms_with_four_k_points_eV": 0.91, "note": "If the defect's level is nearly degenerate, those four can hide a real Jahn–Teller distortion, and that cell's value may itself be too low."}, "charge_before": 1, "captures": "hole", "zero_phonon_line_eV": 1.27, "relaxation_energy_eV": 1.48, "mean_phonon_energy_meV": null, "huang_rhys_factor": null, "classical_barrier_to_nonradiative_capture_eV": null, "emission_peak_if_radiative_eV": null, "emission_width_at_300_K_eV": null}}}, "DD-RSH-CAM": {"method": {"name": "DD-RSH-CAM supercell at one k-point, with the atoms relaxed from where r²SCAN+rVV10 left them after a search in PBEsol, and also from where the other hybrid did, and corrected for its size, with r²SCAN+rVV10's changes of energy in a larger supercell of 108 atoms at four k-points", "program": "Our DFT code, after the semilocal runs in VASP 6.6.1, with our own scripts for the search, the relaxations and the size correction", "known_error": "As it's run here, against 9 measured levels of interstitials (all in Si or Ge), this method was 0.23 eV off on average, or 20% of the gap (54% at worst), and mostly too high, where guessing mid-gap is 26% off. Any that it didn't find in the gap (2) count as at its edge. That missed our pass mark, since it lacked over a fifth of the levels. It gave no value for 1 more. The tests of the method as it's run here weren't blind: the calculation, and our rules for which values count, were refined after results on those cases had been seen, though nothing was fitted to them."}, "values": {"host_band_gap_eV": 2.07, "stable_charges": null, "transition_levels": [{"charges": "+2/+1", "above_valence_band_eV": null, "below_conduction_band_eV": null}, {"charges": "+1/0", "above_valence_band_eV": null, "below_conduction_band_eV": null}]}}}, "agreement": "The functionals r²SCAN+rVV10 and HSE06 agree that this defect can turn positive (a donor level), but not on its charges: in r²SCAN+rVV10 it is stable at a charge of +2 and 0; in HSE06 at +2, +1 and 0. A level counts here however deep it is, and needn't dope the crystal. Further charges may be stable in each. The defect has no settled list of charges in DD-RSH-CAM. No level has a value in two of them. Levels that aren't settled in DD-RSH-CAM are left out of this comparison, and may differ more. These results aren't independent: the hybrids start from r²SCAN+rVV10's structures and spins, or from each other's, and try no other charge, and r²SCAN+rVV10 takes HSE06's band edges.", "formation_energy_from_the_elements_in_mid_gap": {"about": "The guest comes from its element at 0 K, and any atom that it replaces returns to its own, so no compound limits their chemical potentials. The Fermi level is in the middle of HSE06's gap, and each method has its own lowest charge there. The elements have r²SCAN's structures and magnetic orders in each method, but for weak moments and moves worth under 0.05 eV, and any change that r²SCAN found in a larger supercell is added in each. Unless it's noted otherwise, the r²SCAN and rev-vdW-DF2 values are VASP's, shifted by our DFT code's difference from it on single points in r²SCAN. The HSE06 value comes from the same code and supercells as its levels, with no dispersion forces. The rev-vdW-DF2 value comes from single points in VASP on r²SCAN's structures and spins, at each charge within 0.5 eV of the lowest in r²SCAN. HSE06's and rev-vdW-DF2's formation energies haven't been checked against measurements. The charge in mid-gap is 0 in r²SCAN+rVV10, +2 in HSE06, 0 in rev-vdW-DF2. HSE06's value rests on elemental Ni, and a hybrid is poorly suited to a magnetic metal.", "r²SCAN+rVV10": {"program": "VASP, shifted towards our DFT code", "charge": 0, "energy_eV": -0.07}, "HSE06": {"program": "our DFT code", "charge": 2, "energy_eV": -0.79, "by_charge_with_fermi_level_at_valence_band_top_eV": {"+2": -2.66, "+1": -1.39, "0": -0.04}}, "rev-vdW-DF2": {"program": "VASP, shifted towards our DFT code", "charge": 0, "energy_eV": -0.24}, "agreement": {"on_the_sign": "too near zero to tell", "spread_eV": 0.72, "spread_as_percent_of_the_mean_size": 196}}, "explaining_quantities": {"about": "These are for the first supercell, and the charges that came out stable, except those whose energy is only an estimate. Each functional relaxes from the last one's structure, and stops once it's predicted to gain under 8 meV more (16 in r²SCAN, after its first step), so distances may be a few hundredths of an Å off its own minimum, or still the last one's. One k-point can split bonds that should be equal, by as much as 6% for a soft centre in a narrow gap, and so a splitting of that size doesn't show a real distortion. A guest's move off its site may be false too. Orbitals are Kohn–Sham ones at the supercell's one k-point, which misses the band edges, and count from that functional's own valence-band top with no correction for the cell's charge, so they aren't transition levels. The nearest atoms needn't all be bonded.", "host_band_edges_on_r²SCAN+rVV10's_structure_with_the_mean_potentials_aligned": {"r²SCAN+rVV10": {"valence_band_top_eV": 0.0, "conduction_band_bottom_eV": 1.35}, "HSE06": {"valence_band_top_eV": -0.3, "conduction_band_bottom_eV": 1.55}}, "host_static_permittivity_in_r²SCAN_principal_values": [5.4, 35.5, 35.5], "r²SCAN+rVV10": {"moments_and_shares": "within VASP's atomic spheres", "by_charge": {"+2": {"nearest_atoms_Å": {"S": [2.48, 2.48, 2.48, 2.48, 2.49, 2.49]}, "largest_move_of_a_host_atom_Å": 0.21, "the_cell's_moment_μB": 2, "moment_on_the_guest_μB": 1.42, "highest_filled_orbital": {"eV": -0.25, "percent_on_the_guest": 2}, "lowest_empty_orbital": {"eV": 0.94, "percent_on_the_guest": 67}}, "0": {"nearest_atoms_Å": {"S": [2.21, 2.21, 2.21, 2.29]}, "largest_move_of_a_host_atom_Å": 0.1, "the_cell's_moment_μB": 0, "highest_filled_orbital": {"eV": 0.35, "percent_on_the_guest": 67}, "lowest_empty_orbital": {"eV": 1.51, "percent_on_the_guest": 1}}}}, "HSE06": {"moments_and_shares": "Hirshfeld's and Voronoi's, in our DFT code", "by_charge": {"+2": {"nearest_atoms_Å": {"S": [2.48, 2.48, 2.49, 2.49, 2.49, 2.49]}, "largest_move_of_a_host_atom_Å": 0.24, "the_cell's_moment_μB": 2, "moment_on_the_guest_μB": 1.57, "highest_filled_orbital": {"eV": -0.27, "percent_on_the_guest": 1}, "lowest_empty_orbital": {"eV": 1.91, "percent_on_the_guest": 26}}, "+1": {"nearest_atoms_Å": {"S": [2.27, 2.28, 2.28, 2.28]}, "largest_move_of_a_host_atom_Å": 0.09, "the_cell's_moment_μB": 1, "moment_on_the_guest_μB": 0.96, "highest_filled_orbital": {"eV": -0.06, "percent_on_the_guest": 23}, "lowest_empty_orbital": {"eV": 2.0, "percent_on_the_guest": 2}}, "0": {"nearest_atoms_Å": {"S": [2.21, 2.22, 2.22, 2.31]}, "largest_move_of_a_host_atom_Å": 0.09, "the_cell's_moment_μB": 0, "highest_filled_orbital": {"eV": 0.23, "percent_on_the_guest": 39}, "lowest_empty_orbital": {"eV": 2.04, "percent_on_the_guest": 1}}}}, "DD-RSH-CAM": {"moments_and_shares": "Hirshfeld's and Voronoi's, in our DFT code", "by_charge": {"+2": {"is_settled": false, "nearest_atoms_Å": {"S": [2.51, 2.51, 2.51, 2.51, 2.51, 2.51]}, "largest_move_of_a_host_atom_Å": 0.28, "the_cell's_moment_μB": 2, "moment_on_the_guest_μB": 1.78, "highest_filled_orbital": {"eV": -0.29, "percent_on_the_guest": 1}, "lowest_empty_orbital": {"eV": 2.27, "percent_on_the_guest": 1}}}}}, "structure": {"host": {"relaxed_in": "r²SCAN+rVV10", "relaxed_by": "our DFT code", "cell": {"a": 3.63, "c": 5.88}, "sites": [["Hf", "1a", 0, 0, 0], ["S", "2d", "1/3", "2/3", 0.2446]], "starting_structure": "a calculated one from the Materials Project"}, "defect_in_r²SCAN+rVV10": {"supercell_vectors_Å": [[10.891, 0.0, 0.0], [5.446, 9.432, 0.0], [0.0, 0.0, 11.76]], "the_16_nearest_atoms_from_the_guest_by_charge_Å": {"+2": [["S", -1.73, -1.0, -1.47], ["S", 1.73, 1.0, 1.47], ["S", -1.73, 1.0, 1.47], ["S", 0.0, 2.0, -1.48], ["S", 1.74, -1.0, -1.48], ["S", 0.0, -2.0, 1.47], ["Hf", -0.01, -0.01, 3.15], ["Hf", 0.01, 0.0, -3.15], ["S", 0.0, 4.17, 1.44], ["S", -3.61, 2.08, -1.45], ["S", 0.0, -4.17, -1.44], ["S", 3.61, -2.09, 1.44], ["S", 3.62, 2.09, -1.45], ["S", -3.62, -2.09, 1.45], ["Hf", 1.8, 3.16, 2.9], ["Hf", -1.8, -3.16, -2.9]], "0": [["S", -1.83, 1.08, -0.58], ["S", 0.02, -2.13, -0.57], ["S", 1.85, 1.07, -0.59], ["S", 0.01, 0.0, 2.29], ["Hf", -1.79, -1.04, -2.03], ["Hf", 1.8, -1.04, -2.04], ["Hf", 0.01, 2.08, -2.04], ["S", 0.01, 0.0, -3.51], ["S", -3.62, -2.09, -0.62], ["S", 0.01, 4.19, -0.63], ["S", 3.63, -2.1, -0.63], ["S", -3.62, 0.01, 2.33], ["S", -1.8, -3.15, 2.34], ["S", -1.81, 3.15, 2.34], ["Hf", -1.83, -1.06, 3.77], ["S", 1.83, 3.14, 2.34]]}}}, "notes": {"on all the methods": ["Charges from +4 to 0 were calculated, in a supercell of 54 atoms whose images lie 10.9 Å apart. There, at one mean-value k-point, away from Γ, VASP relaxed 71 defect structures with PBEsol, and then, with r²SCAN+rVV10, the best at each charge that the defect held. A relaxation stops, often at its first step in the second functional, once it is predicted to gain under 4 meV more in the first or 8 meV in the second (16 after its first step), and that gain is counted. One that runs out of steps may have up to 50 meV left. The size correction (after Kumagai and Oba) uses a static permittivity of 5 to 36 by axis. Of the structures in PBEsol, 40 began from random places, at charges of +4, +2, +1 and 0, and four of these came to no usable end. Where PBEsol left other forms near the best there, the lowest few were relaxed in r²SCAN+rVV10 too. Last, four in PBEsol began from the best structure of a nearby charge. That stage found no clearly lower state that is counted. Since the first supercell's size can decide between close structures, one more of them, at a charge of +4, was relaxed in r²SCAN+rVV10 in a larger one too. No clearly lower state came of that.", "Only its likeliest places and some random ones were calculated, so a lower one may have been missed.", "A guest that takes a host atom's site, and leaves that atom between the others, can count as this defect too, but the search often misses such forms. The values aren't compared with those of the two as separate defects, which may cost less.", "At a charge of +4 the larger supercell changed the energy by far more than is usual, so the two cells may have relaxed to different structures, and the energies and levels there are less sure.", "Only the nearest neighbours are listed, so longer bonds may be left out.", "Every value leaves out spin–orbit coupling, which in r²SCAN+rVV10 hardly changes the host's gap.", "The host was relaxed with its symmetry kept. On a coarser k-mesh that both codes took, VASP's gap with the supercell's PAW files differs from our DFT code's in HSE06 by −0.019 eV (−1.0%), and in DD-RSH-CAM by −0.070 eV (−3.4%). The conduction-band bottom is set by our DFT code's gap, so depths below it from VASP's cells would change by as much against VASP's own.", "DD-RSH-CAM's share of exact exchange comes from the electronic permittivity in r²SCAN, and wasn't made self-consistent. Fitted to the screening in the random-phase approximation on r²SCAN's bands, its inverse range is 1.31 Å⁻¹.", "The search can still miss a lower structure. In 91 settled defects of a random sample, twelve further random starting structures at each charge that they held lowered the least energy at some Fermi level by over 0.1 eV in 11, in r²SCAN's first supercell. The median of those falls was 0.4 eV (17% of the gap), and the largest 1.9 eV. Counting unstable charges too, 27 of 424 states fell by over 0.1 eV. This record's values include no such further random structures.", "To scale any error here, 0.1 eV is 5.4% of this crystal's gap in HSE06. The tests and other runs of ours that the methods' notes cite mostly used earlier builds of the programs."], "on r²SCAN+rVV10": ["Aligned by the mean electrostatic potential, HSE06's valence-band top lies 0.30 eV below r²SCAN+rVV10's, and its conduction-band bottom 0.20 eV above r²SCAN+rVV10's, whose gap is 1.35 eV with the supercell's settings. Unless it is said below, a deep level stays put while those edges move, so its depth changes by that edge's shift.", "With r²SCAN+rVV10, VASP also relaxed the states that are stable or nearly so in a larger supercell, of 108 atoms whose images lie 13.9 Å apart, and corrected them likewise. That changed their energies by +1.33 eV at +4, +0.34 eV at +2, +0.06 eV at +1 and −0.01 eV at 0. In that cell they and the perfect crystal were last relaxed with four k-points in place of one, which by itself changed their energies by up to 0.02 eV. The results include those changes, while the structures and the relaxation that follows a capture are the first cell's. Any other charge takes the change of the nearest one that was repeated. Counting from the valence-band top, the first cell alone gave (+2/0) at 1.08 eV. A still larger cell might move (+2/0) and the formation energy by up to as much again, either way.", "The level (+2/0) takes more than one electron at once (negative U), and there the charge +1 lies 0.17 eV higher.", "At a charge of +2, with two unpaired electrons and 77% of the atoms' spin on one Ni, it has 6 S at 2.48 Å. At a charge of 0, it has 4 S at 2.21 to 2.29 Å.", "At a charge of +1 the defect can capture a hole from the valence-band top, which frees 1.07 eV. The atoms then rearrange, by 17.5 amu^½ Å in mass-weighted distance, and give 1.12 eV to phonons, which is more than that, so it gives off no light. Of that relaxation, 0.24 eV is the correction for the cell's size, mostly for the ions' polarisation beyond it. The motion and its forces are only those within the cell. An atom moves by 1.5 Å or more, even to the nearest copy of the final structure. Any error in HSE06's gap passes into these energies. So this capture's relaxation probably includes a step from one well to another, which one pair of parabolas doesn't describe, and no phonon energy, Huang–Rhys factor, barrier or width is given. This capture is at the level (+2/+1), 1.07 eV above the valence-band top and 0.79 eV below the conduction-band bottom. That isn't among the levels above, since the state at a charge of +1 misses being stable by 0.17 eV where it comes nearest. In that state, with one unpaired electron and 82% of the atoms' spin on one Ni, it has 4 S at 2.22 to 2.27 Å. With the atoms held, the captured hole's level lies near its band as the supercell's own run has that, which needn't be at the edge from which these energies count. So it may be mixed with that band's states, which would weaken the forces, and the phonons' energy, the Huang–Rhys factor and any emission's width aren't settled. This isn't the light of a transition within Ni's own d or f shells, which wasn't calculated. In our tests of an earlier version of this method in GaN, emission peaks were 0.15 to 0.9 eV too low, or 4 to 26% of its gap.", "Where Ni has a partly filled d or f shell, its levels are less sure, since r²SCAN misplaces such a shell. No run was made at a negative charge, since the search stops where PBEsol shows no level of the defect's own for more electrons, so such a state isn't ruled out. No sure result came of the search for a distortion that traps an electron at a charge of +4, so a lower state at a charge of +3 may have been missed.", "These numbers aren't settled, and are only for information. With the Fermi level at the valence-band top, the formation energy came out at −0.86 eV at a charge of +4.", "With the Fermi level less than 0.93 eV above the valence-band top its energy is below zero, so it would form until it had pushed the Fermi level back. When neutral it costs about nothing, so it mixes freely with the host.", "The chemical potentials rest on energies at 0 K in r²SCAN+rVV10, by our DFT code, of the elements, the host and any competing phases, each relaxed within its symmetry and searched for lower magnetic states in small cells. Those phases were picked from lists of known and predicted crystals by earlier calculations and learned potentials' estimates, so one may have been missed. Unmeasured cells that seem to be only the host with a little of the guest weren't counted.", "The potentials depend on a compound of which our lists have no measured structure. If it isn't really so stable, the defect would usually cost less."], "on HSE06": ["Our DFT code then relaxed the perfect cell and four of the defect's structures in HSE06, on the same lattice but without dispersion forces. The perfect cell's atoms moved by up to 0.01 Å, which gained 0.01 eV, and the defect's structures were given the same moves beforehand. The valence-band top and the gap of 1.86 eV are HSE06's by our DFT code for the crystal's own cell, whose atoms were relaxed likewise, but on a k-mesh and with its symmetry kept. That widened the gap by 0.01 eV.", "At each structure's end our DFT code searched for a lower electronic state, with the net spin free. The atoms were held in that search, so it can miss a state that is lower only once they have moved. At a charge of +4 it found a state 0.49 eV lower, with a net moment of 2.0 μB, which isn't counted, since a carrier is in a band or a wide orbital there, which gains too much by exchange with itself in so small a cell.", "With r²SCAN+rVV10, VASP also relaxed the states that are stable or nearly so in a larger supercell, of 108 atoms whose images lie 13.9 Å apart, and corrected them likewise. That changed their energies by +1.33 eV at +4, +0.34 eV at +2, +0.06 eV at +1 and −0.01 eV at 0. In that cell they and the perfect crystal were last relaxed with four k-points in place of one, which by itself changed their energies by up to 0.02 eV. HSE06 wasn't run in that cell, and its energies at those charges are given the same changes. A still larger cell might move a level by up to as much again, either way. Any other charge takes the change of the nearest one that was repeated.", "As the Fermi level rises through the gap, the defect's charge goes from +2 to +1, then 0. (+2/+1) lies 1.27 eV above the valence-band top and 0.60 eV below the conduction-band bottom. (+1/0) lies 1.35 eV above the valence-band top and 0.51 eV below the conduction-band bottom. No negative state was found to be stable in the gap.", "Counting from the valence-band top, the study from r²SCAN+rVV10's energies, in HSE06's gap of 1.85 eV on r²SCAN's structure, has (+2/0) at 0.90 eV.", "At a charge of +2, with two unpaired electrons and 78% of the atoms' spin on one Ni, it has 6 S at 2.49 Å. At a charge of +1, with one unpaired electron and 91% of the atoms' spin on one Ni, it has 4 S at 2.28 Å. At a charge of 0, it has 4 S at 2.21 to 2.31 Å.", "The defect's own relaxation in HSE06 gained 0.05 eV at +4, 0.04 eV at +2, 0.08 eV at +1 and 0.03 eV at 0.", "At a charge of +1 the defect can capture a hole from the valence-band top, which frees 1.27 eV. The atoms then rearrange, by 17.8 amu^½ Å in mass-weighted distance, and give 1.48 eV to phonons, which is more than that, so it gives off no light. Of that relaxation, 0.31 eV is the correction for the cell's size, mostly for the ions' polarisation beyond it. The motion and its forces are only those within the cell. An atom moves by 1.5 Å or more, even to the nearest copy of the final structure. Any error in HSE06's gap passes into these energies. So this capture's relaxation probably includes a step from one well to another, which one pair of parabolas doesn't describe, and no phonon energy, Huang–Rhys factor, barrier or width is given. This isn't the light of a transition within Ni's own d or f shells, which wasn't calculated. This hybrid's light, as it's calculated here, wasn't checked against measurement.", "Where Ni has a partly filled d or f shell, its levels are less sure, since its starting structures and spins come from semilocal functionals, and a hybrid too can misplace such a shell. No run was made at a negative charge, since the search stops where PBEsol shows no level of the defect's own for more electrons, so such a state isn't ruled out. No sure result came of the search for a distortion that traps an electron at a charge of +4, so a lower state at a charge of +3 may have been missed.", "The charge +1 is stable by only 0.04 eV, which is within this method's error, so it may not be stable at all."], "on DD-RSH-CAM": ["Our DFT code then relaxed the perfect cell and five of the defect's structures in DD-RSH-CAM, on the same lattice but without dispersion forces. The perfect cell's atoms moved by up to 0.01 Å, which gained 0.02 eV, and the defect's structures were given the same moves beforehand. The valence-band top and the gap of 2.07 eV are DD-RSH-CAM's by our DFT code for the crystal's own cell, whose atoms were relaxed likewise, but on a k-mesh and with its symmetry kept. That hardly changed the gap. DD-RSH-CAM's share of exact exchange falls from 100% at short range to 13% at long range, which is the inverse of the crystal's electronic permittivity, and is half way between at 0.4 Å. Where a band edge is made of d levels whose shell isn't full, DD-RSH-CAM's gap can be far too wide: by 1 to 3 eV in the monoxides from MnO to NiO (Liu et al., 2020, J. Phys.: Condens. Matter 32, 015502). In our tests it is 0.7 eV too wide in TiO₂, whose shell is empty, and in LiCoO₂, whose cobalt has no moment, it is 6.5 eV where HSE06 gives 4.2.", "At each structure's end our DFT code searched for a lower electronic state, with the net spin free. The atoms were held in that search, so it can miss a state that is lower only once they have moved. At a charge of 0 the state that counts is that search's, with opposed moments and no net spin, and lies 1.01 eV below the state with no net spin from which the search began, which is part of its gain on relaxing.", "At a charge of 0 the defect was also relaxed from the structure and spin that it has in HSE06, which gave no clearly lower state that it holds tightly.", "With r²SCAN+rVV10, VASP also relaxed the states that are stable or nearly so in a larger supercell, of 108 atoms whose images lie 13.9 Å apart, and corrected them likewise. That changed their energies by +1.33 eV at +4, +0.34 eV at +2, +0.06 eV at +1 and −0.01 eV at 0. In that cell they and the perfect crystal were last relaxed with four k-points in place of one, which by itself changed their energies by up to 0.02 eV. DD-RSH-CAM wasn't run in that cell, and its energies at those charges are given the same changes. A still larger cell might move a level by up to as much again, either way. Any other charge takes the change of the nearest one that was repeated.", "As the Fermi level rises through the gap, the defect's charge seems to go from +2 to +1, then 0. (+2/+1) isn't settled: at a charge of +1, a further electron may well be held like the one before it, but this method can't show by how much. (+1/0) isn't settled: at a charge of +1, a further electron may well be held like the one before it, but this method can't show by how much. It isn't known whether the defect can turn negative.", "Counting from the valence-band top, the study from r²SCAN+rVV10's energies, in HSE06's gap of 1.9 eV, has (+2/0) at 0.90 eV. That puts (+2/0) 0.95 eV below HSE06's conduction-band bottom.", "At a charge of +2, with two unpaired electrons and 89% of the atoms' spin on one Ni, it has 6 S at 2.51 Å.", "At a charge of 0 it can rearrange, but the best such structure that was found misses being stable by 0.46 eV where it comes nearest: it has 4 S at 2.28 to 2.31 Å.", "In DD-RSH-CAM some of the charge is in a band at a charge of +4, so that state is left out.", "The defect's own relaxation in DD-RSH-CAM gained 0.07 eV at +2, 0.16 eV at +1 and 1.04 eV at 0.", "Where Ni has a partly filled d or f shell, its levels are less sure, since its starting structures and spins come from semilocal functionals, and a hybrid too can misplace such a shell. No sure result came of the search for a distortion that traps an electron at a charge of +4, so a lower state at a charge of +3 may have been missed.", "These further numbers aren't settled. By DD-RSH-CAM's own states, at +4, +2, +1 and 0, the metastable (+1/0) lies 0.13 eV below the conduction-band bottom, and (+2/+1) lies 0.47 eV inside the conduction band. The energy of so spread an electron depends on the cell. At its one k-point, the perfect crystal's lowest empty level lies 0.25 eV above the conduction-band bottom, and the electron gains up to 0.23 eV by exchange with itself."]}, "run_times": ["HSE06 single point, with a search for lower states, in our DFT code, 2 runs (54 to 55 atoms): 514 to 2,949 s each on 8 vCPUs (AMD EPYC, Intel Xeon).", "HSE06 relaxation, with a search for lower states, in our DFT code, 5 runs (54 to 55 atoms): 181 to 1,572 s each on 8 vCPUs (AMD EPYC, Intel Xeon).", "HSE06 band edges of the host in our DFT code, 2 runs (3 atoms): 8 to 14 s each on 16 vCPUs (AMD EPYC, Intel Xeon).", "HSE06 relaxation of the host's own cell in our DFT code (3 atoms): 13 s on 8 vCPUs (Intel Xeon).", "DD-RSH-CAM single point, with a search for lower states, in our DFT code (54 atoms): 474 s on 8 vCPUs (AMD EPYC).", "DD-RSH-CAM relaxation, with a search for lower states, in our DFT code, 6 runs (54 to 55 atoms): 589 to 12,378 s each on 8 vCPUs (AMD EPYC, Intel Xeon).", "DD-RSH-CAM band edges of the host in our DFT code, 2 runs (3 atoms): 10 to 20 s each on 16 vCPUs (AMD EPYC, Intel Xeon).", "DD-RSH-CAM relaxation of the host's own cell in our DFT code (3 atoms): 11 s on 8 vCPUs (AMD EPYC).", "HSE06 single point of a reference in our DFT code (1 atoms): 94 s on 8 vCPUs (AMD EPYC).", "r²SCAN+rVV10 single point, with a search for lower states, in our DFT code, 3 runs (54 to 55 atoms): 75 to 259 s each on 8 vCPUs (AMD EPYC, Intel Xeon).", "r²SCAN+rVV10 single point of a reference in our DFT code (1 atoms): 5 s on 8 vCPUs (AMD EPYC)."]}